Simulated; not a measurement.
{"property": "core-level binding energies and their shifts (XPS)", "surface": "bare amorphous Al₂O₃", "species": "TiCl4 (titanium tetrachloride), adsorbed whole. Its Ti is bonded to 2 O of the surface; 2 of its Cl are each bonded to 1 Al of the surface. Within the slab 1 Al–O bond formed.", "structure_from": "r²SCAN+rVV10 in our DFT code relaxed it, after a search with a learned potential. It's the lowest structure found in which the adsorbate stays whole, but the search also met a lower product of a reaction. In that functional it lies at -2.50 eV from the clean slab and the free adsorbate.", "series": ["Core levels after adsorption of the compounds MCl4 on bare amorphous Al₂O₃, changing the central atom M", "Core levels after adsorption of TiCl4 on bare Al₂O₃, changing its form and face", "Core levels after adsorption of TiCl4 on amorphous Al₂O₃, changing how the surface is ended"], "slab": "The slab was cut from a glass that the learned potential PET-MAD-S 1.6 quenched from the melt, and that r²SCAN+rVV10 relaxed to zero stress. Its lower part is held, and carries three split water molecules. That potential placed the water, and annealed the slab, and r²SCAN+rVV10 then chose among several forms. Here its cell has 36 Al, 57 O, 6 H, Ti and 4 Cl in all, on 1.11 nm², which makes 0.90 of the added species per nm². This is one patch of 1.1 nm² of one glass, whose sites differ from each other and from other patches'.", "definition": "A binding energy is the energy that takes one electron out of that atom's core shell, with the other electrons relaxed and the nuclei held, as in the main line of an X-ray photoelectron spectrum (XPS). It counts from the clean face's vacuum level, with the substrate's own lines held where they are on the clean face, as spectra are aligned in practice. A measured spectrum counts from the sample's Fermi level, and so lies several eV lower, so it's the distances between the lines here, the substrate's included, that compare with one. A shift is this line less the other, so that a positive one is a higher binding energy. Its initial-state part is the change in the depth of the shell's Kohn–Sham level without a hole, and its final-state part is the rest, which is negative where the hole is better screened. Satellites, multiplets and vibrations are left out.", "method": "Plane-wave PAW DFT in VASP 6.6.1, in r²SCAN, HSE06 and PBEsol, all on that one structure, with a cutoff of 450 eV, real-space projectors, Gaussian smearing of 0.05 eV, the Γ point, and the Coulomb kernel cut off across the vacuum. The PAW files are Al_GW, O, H, Ti_sv and Cl_GW. Each energy is the difference of two self-consistent total energies, with and without the hole (ΔSCF). The hole is spherical and has no spin, and the rest of the core is frozen. The runs have no spin. The electron leaves the slab. Our own classical correction turns the thin slab, with a hole in every cell, into a thick solid with one hole. It treats the hole as a charge in a layered dielectric (after Komsa and Pasquarello, Phys. Rev. Lett. 110, 095505, 2013), whose permittivity is the slab's own answer to a field in r²SCAN. With a hole the bands' fillings are held, with few or no empty bands, so VASP's warnings of too few bands and of their order are expected. The energy is minimised until a step gains under 3 meV, or for at most 16 steps (twice, if those still gain over 30), in PBEsol from the ground state's orbitals, and then in each other functional from the last one's. That aims at the state which grows out of the ground state, though where the hole pulls an empty level down, electrons can drift into it. Charges are Bader's, from critic2, and count the hole's own. They're only a rough guide to a shift, since a hole makes its atom's basin swell, and the border between two atoms of one element moves easily. So a species' gain of Bader electrons overstates what the hole draws from the slab, most of all where its atom is bonded to the surface. A bond here is a distance within about 0.4 Å of the sum of two covalent radii.", "scale": "The calculation gives only differences, so each functional is made to match one measured line of each element, which no shift depends on: Ti 2p3/2 at 453.8 eV from the Fermi level in titanium (as given by the X-Ray Data Booklet), with HSE06 made to match r²SCAN on TiCl4 gas instead; Cl 2p3/2 at 207.39 eV in HCl gas (as given by Beach, 1985); O 1s at 539.9 eV in H2O gas (as given by Ozaki et al., 2016); Al 2p3/2 at 72.7 eV from the Fermi level in aluminium (as given by Preobrajenski et al., 2021), with HSE06 made to match r²SCAN on AlCl3 gas instead. ", "known_errors": "Our lab check was on OH, water and small molecules on oxides, half of them on TiO₂. r²SCAN missed 14 measured shifts between two lines of one element in one sample by 0.30 eV on average, or 11% of their mean size (HSE06 by 0.31 eV and PBEsol by 0.29 eV), and by 1.1 at most, and had the right sign in 14 of the 14 of 0.2 eV or more. It missed 4 distances between lines of unlike elements by 0.34 eV on average, or 0.16% (HSE06 by 0.26 eV and PBEsol by 0.53 eV), and by 0.5 at most. That met our own marks. It had no case like this one, with such a species on this sort of substrate, so these values' errors may be larger. A transition metal's own line in a compound is less sure: r²SCAN missed 6 measured shifts of Ti, Cr, Fe and Co between gases by 0.45 eV on average, or 18% (HSE06 by 0.30 eV). The scale of Ti and Al is set in a metallic crystal, and carries over to other materials less well. On such scales r²SCAN's binding energies of gases were off from measurements by -0.1 to +0.1 eV for Sn, -1.2 to -0.3 eV for Ti, -1.1 to -0.3 eV for Cr, +0.3 to +0.4 eV for Fe and +0.2 to +0.9 eV for Co (at most 0.3%), and no other element was tested. A distance between such a line and another element's has that error too, and shifts between like compounds should be surer. On the molecules by which we chose the PAW files, r²SCAN's shifts differed on average from those of all-electron PySCF, whose whole core relaxes, by 0.09 eV for Ti (3%; 3 molecules; 0.10 eV in the final-state part alone), 0.09 eV for Cl (3%; 7 molecules; 0.03 eV in the final-state part alone), 0.03 eV for O (2%; 8 molecules; 0.05 eV in the final-state part alone) and 0.15 eV for Al (6%; 6 molecules; 0.09 eV in the final-state part alone). In tests on a few insulators and semiconductors, a line moved by 0.03 eV on average and 0.16 at most with the holes twice as far apart, at the same coverage (21 holes, in PBEsol); by 0.03 eV on average and 0.10 at most with a thicker slab (9 holes, in PBEsol); by 0.01 eV on average and 0.08 at most with a finer k-mesh (15 holes, in PBEsol); by 0.03 eV on average and 0.13 at most with a cutoff of 600 eV and exact projectors (9 holes, in r²SCAN). Between our thin slabs of one compound, the distance of the substrate's own lines from each other varies by up to about 0.4 eV (0.7 in SrTiO₃). No shift of a surface species from a free molecule was checked against measurements, and such a one also has the error of the face's vacuum level. The lines are for this coverage, and include the field of the species in the other cells. In three PBEsol tests outside metals, a quarter of the coverage moved a line by 0.14 to 0.37 eV, or 14 to 27% of the species' change to the vacuum level. A line also depends on its structure: bonds 0.02 Å shorter moved one molecule's Hf 4f by 0.22 eV.", "not_calculated": "The lines of 2 further sorts of atom in or beside the species.", "substrate": {"about": "Its own lines are of a hole on one atom near the clean slab's middle, which is only 4 Å under its outermost atoms, moved by their initial-state shifts to the mean of that element's atoms there.", "binding_energy_eV": {"Al 2p3/2": {"r²SCAN": 80.01, "HSE06": 79.96, "PBEsol": 79.77}, "O 1s": {"r²SCAN": 536.87, "HSE06": 536.83, "PBEsol": 536.89}}, "standard_deviation_of_those_atoms'_levels_in_r²SCAN_eV": {"Al": 0.31, "O": 0.49}, "electronic_permittivity_in_the_slab's_middle_in_r²SCAN": 2.8, "change_of_the_vacuum_level_from_the_clean_face's_in_r²SCAN_eV": 0.37}, "lines": [{"line": "Ti 2p3/2", "atom": "Ti1", "which_is": "Ti in TiCl4, bonded to 4 Cl, and to 2 O of the surface", "atoms_like_it_with_itself": 1, "bond_lengths_ang": {"Cl": [2.23, 2.24, 2.5, 2.52], "surface O": [1.98, 2.04]}, "height_over_the_clean_face's_outermost_heavy_atom_ang": 1.4, "rerun": "So r²SCAN and HSE06 were run again from r²SCAN's own ground state, which stops sooner, with less of that transfer, and those are the values here. Where a transfer is real, the first value may be the better one. PBEsol's correction for the images takes the new dipole too. At first r²SCAN gave 463.79 eV.", "doubt": "Its energy was slow to settle, probably as electrons drifted into a level that the hole pulls down. So every functional's value may include some or all of that transfer, and a measured line may be split, or lie higher. ", "binding_energy_eV": {"r²SCAN": 464.15, "HSE06": 464.29, "PBEsol": 463.65}, "shifts": [{"from": "free TiCl4's Ti bonded to 4 Cl", "eV": {"r²SCAN": -0.81, "HSE06": -0.67, "PBEsol": -0.9}, "initial-state_part_in_r²SCAN_eV": 0.54, "final-state_part_in_r²SCAN_eV": -1.35}], "in_r²SCAN": {"bader_charge_without_and_with_the_hole_e": [2.12, 1.83], "species'_gain_of_bader_electrons_with_the_hole": 0.51, "correction_for_the_hole's_images_already_included_eV": 2.96}}, {"line": "Cl 2p3/2", "atom": "Cl2", "which_is": "Cl in TiCl4, bonded to Ti, and to Al of the surface", "atoms_like_it_with_itself": 2, "bond_lengths_ang": {"Ti": [2.52], "surface Al": [2.22]}, "height_over_the_clean_face's_outermost_heavy_atom_ang": 1.6, "binding_energy_eV": {"r²SCAN": 205.33, "HSE06": 205.38, "PBEsol": 205.29}, "shifts": [{"from": "free TiCl4's Cl bonded to Ti", "eV": {"r²SCAN": -0.69, "HSE06": -0.68, "PBEsol": -0.74}, "initial-state_part_in_r²SCAN_eV": -0.08, "final-state_part_in_r²SCAN_eV": -0.61}], "in_r²SCAN": {"bader_charge_without_and_with_the_hole_e": [-0.72, 0.01], "species'_gain_of_bader_electrons_with_the_hole": 0.16, "range_of_the_like_atoms'_initial-state_shifts_from_this_one_eV": [0.0, 0.06], "correction_for_the_hole's_images_already_included_eV": 3.01}}, {"line": "Cl 2p3/2", "atom": "Cl3", "which_is": "Cl in TiCl4, bonded to Ti", "atoms_like_it_with_itself": 1, "bond_lengths_ang": {"Ti": [2.23]}, "height_over_the_clean_face's_outermost_heavy_atom_ang": 3.6, "binding_energy_eV": {"r²SCAN": 204.14, "HSE06": 204.22, "PBEsol": 204.16}, "shifts": [{"from": "free TiCl4's Cl bonded to Ti", "eV": {"r²SCAN": -1.89, "HSE06": -1.84, "PBEsol": -1.87}, "initial-state_part_in_r²SCAN_eV": -0.79, "final-state_part_in_r²SCAN_eV": -1.1}], "in_r²SCAN": {"bader_charge_without_and_with_the_hole_e": [-0.51, 0.1], "species'_gain_of_bader_electrons_with_the_hole": 0.28, "correction_for_the_hole's_images_already_included_eV": 3.14}}, {"line": "Cl 2p3/2", "atom": "Cl4", "which_is": "Cl in TiCl4, bonded to Ti", "atoms_like_it_with_itself": 1, "bond_lengths_ang": {"Ti": [2.24]}, "height_over_the_clean_face's_outermost_heavy_atom_ang": 1.6, "binding_energy_eV": {"r²SCAN": 204.73, "HSE06": 204.79, "PBEsol": 204.72}, "shifts": [{"from": "free TiCl4's Cl bonded to Ti", "eV": {"r²SCAN": -1.29, "HSE06": -1.28, "PBEsol": -1.31}, "initial-state_part_in_r²SCAN_eV": -0.3, "final-state_part_in_r²SCAN_eV": -0.99}], "in_r²SCAN": {"bader_charge_without_and_with_the_hole_e": [-0.54, 0.07], "species'_gain_of_bader_electrons_with_the_hole": 0.18, "correction_for_the_hole's_images_already_included_eV": 3.02}}, {"line": "O 1s", "atom": "O5", "which_is": "surface O bonded to 2 Al, and to Ti of the species", "atoms_like_it_with_itself": 1, "bond_lengths_ang": {"Al": [1.78, 1.94], "species Ti": [1.98]}, "height_over_the_clean_face's_outermost_heavy_atom_ang": 0.2, "binding_energy_eV": {"r²SCAN": 536.81, "HSE06": 536.84, "PBEsol": 536.85}, "shifts": [{"from": "the substrate's own line", "eV": {"r²SCAN": -0.06, "HSE06": 0.02, "PBEsol": -0.04}, "initial-state_part_in_r²SCAN_eV": 0.56, "final-state_part_in_r²SCAN_eV": -0.62}], "in_r²SCAN": {"bader_charge_without_and_with_the_hole_e": [-1.45, -0.88], "correction_for_the_hole's_images_already_included_eV": 2.93}}, {"line": "Al 2p3/2", "atom": "Al6", "which_is": "surface Al bonded to 4 O, and to Cl of the species", "atoms_like_it_with_itself": 1, "bond_lengths_ang": {"O": [1.76, 1.77, 1.8, 2.0], "species Cl": [2.31]}, "height_over_the_clean_face's_outermost_heavy_atom_ang": -1.0, "binding_energy_eV": {"r²SCAN": 80.55, "HSE06": 80.54, "PBEsol": 80.26}, "shifts": [{"from": "the substrate's own line", "eV": {"r²SCAN": 0.54, "HSE06": 0.57, "PBEsol": 0.49}, "initial-state_part_in_r²SCAN_eV": 0.65, "final-state_part_in_r²SCAN_eV": -0.11}], "in_r²SCAN": {"bader_charge_without_and_with_the_hole_e": [2.48, 2.85], "correction_for_the_hole's_images_already_included_eV": 2.8}}, {"line": "Al 2p3/2", "atom": "Al7", "which_is": "surface Al bonded to 3 O, and to Cl of the species", "atoms_like_it_with_itself": 1, "bond_lengths_ang": {"O": [1.68, 1.77, 1.78], "species Cl": [2.22]}, "height_over_the_clean_face's_outermost_heavy_atom_ang": -0.1, "binding_energy_eV": {"r²SCAN": 80.06, "HSE06": 80.04, "PBEsol": 79.83}, "shifts": [{"from": "the substrate's own line", "eV": {"r²SCAN": 0.04, "HSE06": 0.08, "PBEsol": 0.06}, "initial-state_part_in_r²SCAN_eV": -0.02, "final-state_part_in_r²SCAN_eV": 0.06}], "in_r²SCAN": {"bader_charge_without_and_with_the_hole_e": [2.46, 2.87], "correction_for_the_hole's_images_already_included_eV": 2.88}}, {"line": "O 1s", "atom": "O8", "which_is": "surface O bonded to 3 Al, and to Ti of the species", "atoms_like_it_with_itself": 1, "bond_lengths_ang": {"Al": [1.77, 1.82, 2.2], "species Ti": [2.04]}, "height_over_the_clean_face's_outermost_heavy_atom_ang": -0.5, "binding_energy_eV": {"r²SCAN": 536.96, "HSE06": 536.99, "PBEsol": 537.02}, "shifts": [{"from": "the substrate's own line", "eV": {"r²SCAN": 0.09, "HSE06": 0.16, "PBEsol": 0.13}, "initial-state_part_in_r²SCAN_eV": 0.56, "final-state_part_in_r²SCAN_eV": -0.47}], "in_r²SCAN": {"bader_charge_without_and_with_the_hole_e": [-1.54, -0.93], "correction_for_the_hole's_images_already_included_eV": 2.88}}], "agreement_of_the_functionals": {"shifts_whose_sign_they_agree_on": 5, "shifts_whose_sign_they_disagree_on": 0, "other_shifts_within_0.1_eV_of_zero_in_one_or_more": 3, "their_mean_span": "0.08 eV, or 12% of the shifts' mean size"}, "clean_face's_top_atoms'_binding_energies_in_r²SCAN_eV": ["O bonded to 3 Al, 0.7 Å deep: 536.45", "O bonded to 3 Al, 1.3 Å deep: 537.56", "Al bonded to 4 O, 1.8 Å deep: 80.06", "O bonded to 2 Al, 1.2 Å deep: 535.84", "O bonded to 2 Al, 0.9 Å deep: 536.95", "Al bonded to 5 O, 0.9 Å deep: 79.80", "Al bonded to 5 O, 2.2 Å deep: 80.39", "Al bonded to 3 O, 0.5 Å deep: 79.98"], "structure": {"about": "In Å, with z along the outward normal. The atoms with lines are numbered, and the rest of the species and the slab's nearest atoms follow.", "cell_ang": [[10.363, 0.0, 0.0], [-0.074, 10.699, 0.0], [0.0, 0.0, 24.0]], "atoms": ["Ti1 0.00 0.00 0.00", "Cl2 2.43 0.63 0.20", "Cl3 0.17 -0.15 2.22", "Cl4 -2.20 0.39 0.16", "O5 0.07 1.61 -1.15", "Al6 0.04 -2.33 -2.35", "Al7 1.79 1.88 -1.53", "O8 -0.17 -0.62 -1.93", "Cl 0.07 -2.50 -0.04", "O 2.72 3.22 -1.92", "O 0.35 -4.04 -2.69", "O 2.25 0.71 -2.78", "O 1.55 -1.94 -3.23", "Al -1.18 0.82 -2.41", "O -1.21 -2.19 -3.90", "Al 1.12 -0.27 -3.69", "O -0.27 0.89 -3.96", "O -2.72 -0.23 -2.67", "Al 1.98 -3.61 -3.80", "O -2.34 2.21 -2.63", "Al -0.84 -4.97 -3.48", "Al 3.95 0.48 -3.11", "Al 4.24 3.47 -2.70", "Al -0.69 -3.01 -5.45", "Al -2.90 -1.69 -3.62", "O 0.99 -3.50 -5.31", "O 5.08 1.80 -2.59", "O 1.66 2.41 -5.02"]}, "run_times": ["the ground state of a slab in VASP, in PBEsol and then r²SCAN and then HSE06, with its answer to a field (104 atoms): 859 s on 16 vCPUs (Intel Xeon).", "a core hole of a slab in VASP, in PBEsol and then r²SCAN and then HSE06, 8 runs (104 atoms): 443 to 923 s each on 16 vCPUs (AMD EPYC, Intel Xeon).", "a core hole of a slab in VASP, in r²SCAN and then HSE06 (104 atoms): 923 s on 16 vCPUs (AMD EPYC)."]}